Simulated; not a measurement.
{"formula": "NbMoS4", "space_group": "Pm", "property": "band gap", "method": {"name": "HSE06, without phonons or spin–orbit coupling", "program": "dft", "known_error": "We have no test on such magnets, and in our tests on 44 magnetic insulators of 3d metals HSE06 missed the measured gap by 0.7 eV on average."}, "notes": ["Whether the gap is direct is judged in the zone of the magnetic cell, which is twice as large as the crystal's primitive cell and folds its bands.", "An atomic sphere holds only a third to three quarters of a 4d or 5d ion's spin.", "The remaining notes are on the crystal's structure and ground state.", "r²SCAN+rVV10 can choose the wrong magnetic order, or give one to a crystal that really has none."], "caution": "Some of these results are doubtful; see the notes after them.", "structure": {"cell": {"a": 5.665, "b": 3.268, "c": 6.349, "beta": 107.42}, "sites": [["Nb", "1a", 0, 0, 0], ["Mo", "1b", 0.4888, 0.5, 0.9996], ["S", "1a", 0.5717, 0, 0.7485], ["S", "1a", 0.7401, 0, 0.2505], ["S", "1b", 0.0777, 0.5, 0.7407], ["S", "1b", 0.2514, 0.5, 0.2578]], "relaxed_in": "r²SCAN+rVV10", "starting_structure": "a calculated one from the Materials Project"}, "values": {"band_gap_eV": 0.6, "gap_type": "indirect", "least_direct_gap_eV": 0.74, "sizes_of_the_largest_moments_within_atomic_spheres_μB": {"Mo": 0.36}}, "ground_state": {"method": "r²SCAN+rVV10", "program": "dft", "energy_above_hull_meV_per_atom": 13, "band_gap_eV": 0.13, "magnetic_order": "antiferromagnetic"}, "notes_on_the_results": {"notes": ["HSE06 can hold up moments and open a false gap in a compound of a 4d or 5d metal that is really a metal, as many ruthenates and molybdates are."]}, "run_times": {"this_property": ["HSE06 single point with band energies, 3 runs (12 atoms, 36 k-points, spin-polarised): from 52 s (bands at 8 k-points) to 93 s (bands at 17 k-points) on 16 vCPUs (AMD EPYC), summing to 3.8 min.", "PBEsol+U single point, 2 runs (12 atoms, 16 k-points, spin-polarised): 11 to 12 s each on 4 vCPUs (AMD EPYC).", "PBEsol+U search for the lowest filling of the orbitals (12 atoms, 16 k-points, spin-polarised, light settings): 26 s on 4 vCPUs (AMD EPYC).", "HSE06 single point with band energies (12 atoms, 36 k-points, bands at 8 k-points, spin-polarised): 3.5 min on 16 vCPUs (AMD EPYC).", "Together these used 2.0 vCPU-hours."]}}